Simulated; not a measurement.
{"formula": "Zr2N2Se", "space_group": "P6_3/mmc", "property": "point defect", "of": {"defect": "Fe on Zr's site"}, "method": {"name": "HSE06 supercell at one k-point, with the atoms held where r²SCAN left them after a search in PBEsol, and corrected for its size", "program": "VASP 6.6.1, with our DFT code for the band gap and the permittivities, and pydefect 0.10.1 for the correction", "known_error": "Twelve levels of V to Ni in five semiconductors, none an oxide or halide, lay 0.2 eV too near the valence band on average and up to 0.75."}, "notes": ["Charges from +4 to −4 were calculated, in a supercell of 70 atoms whose images lie 9.7 Å apart. There, at one mean-value k-point, away from Γ, VASP relaxed 49 defect structures with PBEsol, and then, with r²SCAN, the best at each charge that the defect held. A relaxation stops, often at its first step in the second functional, once it is predicted to gain under 4 meV more in the first or 8 meV in the second, and that gain is counted. One that runs out of steps may have up to 50 meV left. The size correction (after Kumagai and Oba) uses a static permittivity of 21 to 28 by axis.", "Only the nearest neighbours are listed, so longer bonds may be left out."], "caution": "Some of these results are doubtful; see the notes after them.", "structure": {"cell": {"a": 3.653, "c": 13.259}, "sites": [["Zr", "4f", "1/3", "2/3", 0.0982], ["N", "4f", "1/3", "2/3", 0.5658], ["Se", "2b", 0, 0, 0.25]], "relaxed_in": "r²SCAN", "starting_structure": "a calculated one from the Materials Project"}, "values": {"host_band_gap_eV": 1.16, "stable_charges": [0, -1, -2], "further_charges_may_be_stable": true, "transition_levels": [{"charges": "0/-1", "above_valence_band_eV": null, "below_conduction_band_eV": null}, {"charges": "-1/-2", "above_valence_band_eV": 1.15, "below_conduction_band_eV": 0.0}]}, "ground_state": {"method": "r²SCAN", "program": "our DFT code", "energy_above_hull_meV_per_atom": 0, "magnetic_order": "none"}, "notes_on_the_results": {"notes": ["VASP then ran HSE06 on eight of the defect's structures and on the perfect cell, with the atoms held. Those are the states that were stable in r²SCAN or might become so, with any other spin that lay lowest in PBEsol but that neither of the two could hold, and the hybrid hasn't tested any other charge. The valence-band top is the perfect cell's highest level, moved by r²SCAN's step from its k-point to the true top, and the gap of 1.2 eV is HSE06's by our DFT code.", "As the Fermi level rises through the gap, the defect's charge goes from 0 to −1, then −2. (0/−1) isn't settled: at a charge of 0, a further hole may well be held like the one before it, but this method can't show by how much. (−1/−2) lies 1.15 eV above the valence-band top and 0.00 eV below the conduction-band bottom. It isn't known whether the defect can turn positive.", "Counting from the valence-band top, the study from r²SCAN's energies, in the same gap, has (0/−1) at 0.22 eV.", "At a charge of −2, with four unpaired electrons and 93% of the atoms' spin on one Fe, it has 4 N at 2.04 to 2.23 Å and 1 Se at 3.04 Å, where Zr had 4 N at 2.16 Å and 3 Se at 2.92 Å (of which 2 Se are now 3.19 Å away), and lies 0.3 Å off the site. At a charge of −1, with five unpaired electrons and 85% of the atoms' spin on one Fe, it has 4 N at 2.00 to 2.05 Å, where Zr had 4 N at 2.16 Å and 3 Se at 2.92 Å (of which 3 Se are now 3.16 Å away), and lies 0.3 Å off the site.", "In HSE06 some of the charge is in a band at a charge of +4, +3, +2 and −4, so those are left out.", "At a charge of −2, HSE06 leaves a force of 0.7 eV/Å, net of any in the perfect cell, on an atom, so that state might gain up to some tenths of an eV by relaxing.", "Where Fe has a partly filled d or f shell, its levels are less sure, since its structures and spins come from semilocal functionals, and a hybrid too can misplace such a shell. That near the conduction-band bottom, and at so high a charge, (−1/−2) may not lie in the gap at all, given the error of the correction for the cell's size.", "These further numbers aren't settled. By HSE06's own states, at +4, +3, +2, +1, 0, −1, −2 and −4, (0/−1) lies 0.16 eV inside the valence band.", "The remaining notes are on the crystal's structure and ground state.", "Learned potentials relaxed some other structures of this formula and put them higher, and DFT didn't calculate them, so one may still be lower.", "At its size, the gap in r²SCAN is typically 20 to 40% too narrow, by our tests, and can be under half the real one."]}, "run_times": {"this_property": ["Our DFT code, r²SCAN single point (10 atoms, 98 k-points): 6 s on 4 vCPUs (Intel Xeon Platinum 8488C).", "Our DFT code, HSE06 single point with band energies (10 atoms, 128 k-points, bands at 1 k-point): 42 s on 16 vCPUs (Intel Xeon).", "Our DFT code, r²SCAN single point with band energies (10 atoms, 192 k-points, bands at 4 k-points): 6 s on 4 vCPUs (Intel Xeon).", "Our DFT code, r²SCAN DFPT Γ-point phonons, permittivity and Born charges with their ground state (10 atoms, 128 k-points, further k-points of its own for the field's response): 19 s on 16 vCPUs (AMD EPYC).", "pydefect, finite-size charge corrections, 64 runs: 2 to 4 s each on 4 vCPUs, summing to 2.6 min.", "Its runs, timed or not, include those on the perfect crystal, and the semilocal search for the defect's structures."]}}